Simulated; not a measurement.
{"formula": "InSnVF6", "space_group": "P1", "property": "a calculation that gave no result", "of": {"calculation": "the peeling of one layer"}, "method": {"name": "the peeling of one layer, for the crystal as relaxed in r²SCAN+U+rVV10 (U = 1 eV on V)", "program": "The DFT code for the ground state"}, "notes": ["Those differ slightly, which adds to the error of any difference between the runs, and can by itself fail a check.", "The remaining notes are on the crystal's structure and ground state.", "In our tests on five chlorides and bromides, the gap in r²SCAN with a U was up to 1.5 eV too narrow. We have tested no fluoride, whose gap may be several eV too narrow.", "r²SCAN+U+rVV10 can choose the wrong magnetic order, or give one to a crystal that really has none."], "caution": "The crystal's structure or ground state is in some doubt; see the notes after the results.", "structure": {"cell": {"a": 4.821, "b": 5.713, "c": 5.623, "alpha": 114.36, "beta": 88.95, "gamma": 91.22}, "sites": [["In", "1a", 0, 0, 0], ["Sn", "1a", 0.4684, 0.331, 0.6518], ["V", "1a", 0.5683, 0.6702, 0.3449], ["F", "1a", 0.2888, 0.8154, 0.2246], ["F", "1a", 0.3854, 0.7736, 0.6814], ["F", "1a", 0.3785, 0.3293, 0.2545], ["F", "1a", 0.7585, 0.0163, 0.4694], ["F", "1a", 0.7595, 0.5447, 0.016], ["F", "1a", 0.808, 0.5083, 0.514]], "relaxed_in": "r²SCAN+U+rVV10 (U = 1 eV on V)", "starting_structure": "a calculated one from the Alexandria database"}, "ground_state": {"method": "r²SCAN+U+rVV10", "program": "dft", "energy_above_hull_meV_per_atom": 80, "magnetic_order": "ferromagnetic", "kind_of_order_is_decided_in_this_method": false}, "notes_on_the_results": {"notes": ["One of the crystal's layers was to be taken out into vacuum, but its electrons with a U went into other orbitals than they fill in the crystal.", "The remaining notes are on the crystal's structure and ground state.", "The crystal's relaxation moved far from the starting structure.", "The magnetic order is undecided, since the lowest states are too close to rank with confidence.", "The gap depends on the order: in r²SCAN+U+rVV10 and on the same k-points, another state, with opposed spins and no net moment, has a gap that is 0.08 eV wider."]}, "run_times": {"this_calculation": ["r²SCAN+U+rVV10 single point (9 atoms, 96 k-points, spin-polarised): 10 s on 16 vCPUs (AMD EPYC).", "r²SCAN+U+rVV10 single point (9 atoms, 16 k-points, spin-polarised, cell with vacuum): 56 s on 4 vCPUs (AMD EPYC).", "r²SCAN+U+rVV10 relaxation in a fixed cell (9 atoms, 16 k-points, spin-polarised, cell with vacuum, 9 steps): 36 s on 16 vCPUs (AMD EPYC).", "r²SCAN+U+rVV10 relaxation in a fixed cell (9 atoms, 16 k-points, spin-polarised, cell with vacuum, 13 steps): 11 min on 16 vCPUs (AMD EPYC).", "Together these used 3.3 vCPU-hours."]}}